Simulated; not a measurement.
{"material": "amorphous SiO₂/largely crystalline HfO₂ with an oxide layer of Ta, at 3.6×10¹⁴ cations/cm²", "family": "thinner and thicker dipole layers between amorphous silica and largely crystalline hafnia", "design": {"dopant": "Ta", "codopant": null, "share": 50, "cations": 4}, "added_cations_1e14_per_cm2": {"Ta": 3.63}, "method": "Learned potentials made this structure. NEP89 quenched the two films, and PET-MAD relaxed them, and then, with every mass set to 25 u, melted the middle of the stack at 5000 K, held it at 3200 K for 4.5 ps, cooled it to 1400 K in 9 ps and then to 100 K, and relaxed it. r²SCAN in our DFT code at 500 eV (PAW, Γ point, dipole correction) then relaxed it for up to 12 steps, towards 0.12 eV/Å. Atoms tagged 0 stayed where the potentials put them, and those tagged 2 moved as one body. The undoped stacks' and crystalline oxides' values were calculated beforehand in our DFT code, with the same PAW files. A threshold shift is the vacuum step of a blank, which is the same stack with a layer of HfO₂, less this stack's. The blank's layer has as many cations as this one. What HSE06 adds to the blank is taken from a blank with eight. No cell was tested for whether bonds still join the silica to the hafnia.", "check_against_measurements": {"summary": "At these doses this method failed its check, on La, Al and Y. With 4 cations their shifts from the blank were 0.165 V off (root mean square), where predicting no shift gives 0.166, and with 12 they were 0.37 V off, against 0.29. From the stack with no layer, which wasn't the check's zero, they were 0.05 and 0.20 V off. At both doses the three came out in the measured order, and differences between them were 0.04 and 0.31 V off, against 0.26 and 0.47 for predicting none. The measured values were interpolated or scaled from other doses. The other elements, and the gap, thickness and energy, are unchecked.", "properties": {}}, "limits": "There is no silicon channel, gate metal or fixed charge, and the layer was put at the interface by hand. The potentials have no explicit long-range electrostatics. PET-MAD's energies favour large dipoles more than r²SCAN's do, so it probably exaggerates differences between layers. The slab's free faces can set its gap. The melt's height is fixed by an assumed volume for each oxide, which the added thickness mostly repeats.", "zero_of_the_shifts": "The blank only adds HfO₂ to HfO₂, which should shift nothing, yet its vacuum step lies 0.21 ± 0.05 V from that of the stack with no layer, for an unknown cause. So the zero of these shifts is unsure by about that much, and those from the blank were mostly more negative than the measured ones.", "cells": 128, "threshold_shift_V": {"mean": -0.264, "standard_error": 0.068}, "added_thickness_angstrom": {"mean": 1.683, "standard_error": 0.021}, "slab_gap_r2SCAN_plus_HSE06_opening_eV": {"mean": 4.787, "standard_error": 0.061}, "energy_per_cation_from_crystalline_oxide_eV": {"mean": 0.215, "standard_error": 0.064}, "single_cells_shifts_V": [-1.49, -1.24, 0.25, 0.99, 0.6, -0.92, -0.11, 0.5, -1.41, -0.99, -0.39, 0.6, -1.28, -1.22, 0.33, -0.3, -0.66, -1.9, 0.31, 0.3, -0.83, -0.31, -1.32, 0.8, 0.14, -0.75, -0.16, -0.45, -0.07, -0.38, -0.3, -0.15, 0.01, -0.75, 1.17, 0.18, -0.44, 0.28, -0.71, -0.08, -0.3, 0.43, -0.2, -1.78, 0.5, 0.15, 0.24, -0.68, -0.41, 1.11, 0.56, -0.59, 0.2, -0.47, 0.83, -0.13, -0.85, -0.28, -1.2, 0.01, -0.21, -0.57, -0.23, -1.06, 0.23, -0.8, -0.67, -0.09, 0.5, 0.59, 0.91, -0.85, -1.87, -1.6, -0.26, 0.08, 1.38, -0.44, -0.12, -0.56, 0.53, -0.6, -0.46, 0.05, -0.44, 1.49, -0.28, -0.26, -0.4, -1.26, 0.32, 0.65, 0.4, 0.7, -0.11, -1.5, -1.45, -1.24, -0.2, -0.96, -1.25, -0.91, -0.04, 0.59, -0.77, -0.95, -0.29, -0.52, -0.58, -0.18, 0.03, -0.83, -1.87, -0.19, 0.47, 0.89, -0.24, -0.4, 0.34, 2.21, 0.31, 0.34, -0.39, -1.77, -1.55, -0.9, -0.58, 0.83], "report": "Means over 128 cells, each ± its standard error. Learned potentials melted, quenched and relaxed them, and r²SCAN relaxed their middles further.\nThreshold shift from the blank: −0.26 ± 0.07 V. Single cells scatter by 0.77 V, with quartiles of −0.76, −0.27 and +0.28 V.\nThat is a dipole of −0.19 ± 0.05 D for each added cation, counted positive where the hafnia's side is positive.\nFrom the stack with no layer, the shift would be −0.05 ± 0.07 V. At this dose that zero came nearer the measurements, on the three elements that were compared.\nFormal ionic charges on the same atoms, with no electronic screening, would give −0.91 ± 0.30 V from the blank.\nIn 4 of the cells, HSE06 at fixed atoms moves the shift by −0.03 ± 0.02 V. That isn't included.\nMeasured with Ta alone, in other stacks: about +0.1 V from a cap of unknown dose (Sato et al., VLSI Symposium 2008).\nTa: effective coordination number 4.8, with Ta–O bonds of 1.93 Å. Of its oxygens, 30% also bind Si and 66% Hf. Its depths have a standard deviation of 1.4 Å.\nAgainst the stack with no layer, Si–O–Si bridges change by −0.9 ± 0.2 a cell, and oxygens on just one Si by +1.9 ± 0.4. Against the blank, whose HfO₂ itself opens about two bridges, they change by +0.6 ± 0.2 and −1.2 ± 0.4.\nThickness added to the stack with no layer: +1.68 ± 0.02 Å. The melt was held 1.60 Å taller, by an assumed 44.0 Å³ for each added cation with its oxygen, so this thickness mostly repeats an input.\nGap of the whole slab: 4.79 ± 0.06 eV, against 5.13 in the blank. It is r²SCAN's mean of 3.76 eV, plus the 1.03 eV that HSE06 adds in 4 of the cells.\nIn r²SCAN the highest filled state lies 95% on O, with 47% in the two unmelted outer layers. In r²SCAN the lowest empty state lies 43% on Ta, 38% on O, 17% on Hf, with 15% in the two unmelted outer layers. A state's shares are as our DFT code divides it among the atoms, and another division would give other shares.\nEnergy to take in a cation from Ta₂O₅ (space group 15, relaxed in r²SCAN in VASP): +0.22 ± 0.06 eV. It includes what the fast quench leaves in the glass.\nThe blank's layer has as many cations as this one. What HSE06 adds to the blank is taken from a blank with eight. No cell was tested for whether bonds still join the silica to the hafnia.\nr²SCAN's root mean square force on the melted atoms was 0.17 eV/Å before it relaxed them. The largest force left in a cell has a median of 0.10 eV/Å, and is at most 1.31.", "run_times": ["melt and quench of 2 cells with the learned potential PET-MAD, 64 runs (158 atoms): 1,997 to 5,531 s each on 4 vCPUs (AMD EPYC, Intel Xeon).", "r²SCAN relaxation in our DFT code, 128 runs (158 atoms): 118 to 1,079 s each on 16 vCPUs (AMD EPYC, Intel Xeon).", "HSE06 single point in our DFT code, 4 runs (158 atoms): 459 to 984 s each on 16 vCPUs (AMD EPYC, Intel Xeon)."]}